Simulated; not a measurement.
{"formula": "NaBeH3", "space_group": "P2_1/c", "property": "Bader charges", "method": {"name": "r²SCAN, with Bader's analysis of the density", "program": "our DFT code", "known_error": "In our tests on over 100 crystals, our DFT code's and VASP's mean charges of an element differed by 0.01 e in the median, and by about 0.3 e at most, in perchlorates, where our DFT code's match a calculation with all the electrons."}, "notes": ["A Bader charge is not an oxidation state: in a salt it's usually smaller, and in an alloy it also counts how the atoms share the space.", "Our own script averages the atoms' charges, and gives any maximum of the density on a bond between two like atoms of a non-metal or metalloid to those atoms.", "The remaining notes are on the crystal's structure and ground state.", "The gap in r²SCAN is typically 20 to 30% too narrow, by our tests."], "structure": {"cell": {"a": 5.873, "b": 4.097, "c": 9.75, "beta": 113.81}, "sites": [["Na", "4e", 0.2357, 0.2348, 0.2139], ["Be", "4e", 0.35, 0.6442, 0.9923], ["H", "4e", 0.167, 0.7291, 0.8518], ["H", "4e", 0.3228, 0.7263, 0.1255], ["H", "4e", 0.3953, 0.2137, 0.4946]], "relaxed_in": "r²SCAN", "starting_structure": "a calculated one from the Alexandria database"}, "values": {"mean_charges_e": {"Na": 0.87, "Be": 1.63, "H": -0.83}, "mean_basin_volumes_Å3": {"Na": 9.9, "Be": 2.1, "H": 13.9}}, "ground_state": {"method": "r²SCAN", "program": "our DFT code", "energy_above_hull_meV_per_atom": 12, "magnetic_order": "none"}, "notes_on_the_results": {"notes": ["The remaining notes are on the crystal's structure and ground state.", "The crystal lies 12 meV per atom above another structure of this formula, one from our own calculations in space group P2_12_12_1."]}, "run_times": {"this_property": ["Our DFT code, r²SCAN single point with Bader charges (20 atoms, 196 k-points): 5 s on 16 vCPUs (AMD EPYC)."]}}